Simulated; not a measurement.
{"series": "Core levels after adsorption of O3 on metals with adsorbed O", "what_changes": "the metal, with its usual cover of O", "about": "These values are gathered from the members' own records, and the series may have further members that aren't given here. A pair of members is compared in the methods that have both. The methods disagree on it if two put it in opposite orders, each by more than any stated margin, and it's otherwise too close to tell if one is within that margin. Signs are counted likewise. A percentage is null where the mean size is within the margin. Agreement between methods doesn't show that they're right.", "quantities": [{"quantity": "O 1s binding energy from the Fermi level, in eV", "methods_and_checks": ["Plane-wave PAW DFT in VASP 6.6.1, as the difference of total energies with and without a core hole, corrected on a surface for the hole's periodic images. Each functional takes the same structure, which r²SCAN+rVV10 in our DFT code relaxed, mostly from a learned potential's proposal. Each element's binding energies are tied to one measured line, so the functionals' agreement on their size shows little, and it's their changes between members that test them. The runs have a frozen core, and on our test molecules r²SCAN's 2p shifts of Al, Si, P and S were on average 6 to 7% larger than all-electron PySCF's, by up to 0.6 eV, and some metals' were off by as large a share or more. A small shift whose initial- and final-state parts nearly cancel can be off by a larger one. A member with unlike atoms of an element gives the sort that its note names. Unless the quantity names an element, that atom can be of another element from one member to the next, as the one that binds comes first. Outside metals each face has its own zero, its vacuum level, so a change of binding energy between faces includes that of their potentials, and spectra wouldn't show it as it stands. Members can differ in their site and coverage, and their own records have the known errors."], "members": [{"member": "Ru(0001), with a quarter layer of O in hcp hollows (2×2)", "note": "1s of O in O3, bonded to O, and to 2 Ru of the surface", "r²SCAN": 531.15, "RPBE": 531.21, "PBEsol": 531.43}, {"member": "Ir(111), with a quarter layer of O in fcc hollows (2×2)", "note": "1s of O in O3, bonded to O, and to 2 Ir of the surface", "r²SCAN": 531.63, "RPBE": 531.73, "PBEsol": 531.94}], "agreement": {"margin": 0.1, "all methods": {"on_each_member's_sign": {"agree": 2, "disagree": 0}, "on_each_pair's_order": {"agree": 1, "disagree": 0}}, "RPBE against r²SCAN": {"on_each_member's_sign": {"agree": 2, "disagree": 0}, "on_each_pair's_order": {"agree": 1, "disagree": 0}, "mean_difference": 0.08, "mean_absolute_difference_as_percent_of_the_mean_size": 0.0, "mean_absolute_difference_in_changes_between_members_as_percent_of_their_mean_size": 8.3}, "PBEsol against r²SCAN": {"on_each_member's_sign": {"agree": 2, "disagree": 0}, "on_each_pair's_order": {"agree": 1, "disagree": 0}, "mean_difference": 0.295, "mean_absolute_difference_as_percent_of_the_mean_size": 0.1, "mean_absolute_difference_in_changes_between_members_as_percent_of_their_mean_size": 6.3}}}, {"quantity": "shift from free O3's O bonded to O, in eV", "methods_and_checks": ["Plane-wave PAW DFT in VASP 6.6.1, as the difference of total energies with and without a core hole, corrected on a surface for the hole's periodic images. Each functional takes the same structure, which r²SCAN+rVV10 in our DFT code relaxed, mostly from a learned potential's proposal. Each element's binding energies are tied to one measured line, so the functionals' agreement on their size shows little, and it's their changes between members that test them. The runs have a frozen core, and on our test molecules r²SCAN's 2p shifts of Al, Si, P and S were on average 6 to 7% larger than all-electron PySCF's, by up to 0.6 eV, and some metals' were off by as large a share or more. A small shift whose initial- and final-state parts nearly cancel can be off by a larger one. A member with unlike atoms of an element gives the sort that its note names. Unless the quantity names an element, that atom can be of another element from one member to the next, as the one that binds comes first. Outside metals each face has its own zero, its vacuum level, so a change of binding energy between faces includes that of their potentials, and spectra wouldn't show it as it stands. Members can differ in their site and coverage, and their own records have the known errors."], "members": [{"member": "Ru(0001), with a quarter layer of O in hcp hollows (2×2)", "note": "1s of O in O3, bonded to O, and to 2 Ru of the surface; counted from free O3's O bonded to O", "r²SCAN": -5.39, "RPBE": -5.34, "PBEsol": -5.04}, {"member": "Ir(111), with a quarter layer of O in fcc hollows (2×2)", "note": "1s of O in O3, bonded to O, and to 2 Ir of the surface; counted from free O3's O bonded to O", "r²SCAN": -4.41, "RPBE": -4.38, "PBEsol": -4.1}], "agreement": {"margin": 0.1, "all methods": {"on_each_member's_sign": {"agree": 2, "disagree": 0}, "on_each_pair's_order": {"agree": 1, "disagree": 0}}, "RPBE against r²SCAN": {"on_each_member's_sign": {"agree": 2, "disagree": 0}, "on_each_pair's_order": {"agree": 1, "disagree": 0}, "mean_difference": 0.04, "mean_absolute_difference_as_percent_of_the_mean_size": 0.8, "mean_absolute_difference_in_changes_between_members_as_percent_of_their_mean_size": 2.0}, "PBEsol against r²SCAN": {"on_each_member's_sign": {"agree": 2, "disagree": 0}, "on_each_pair's_order": {"agree": 1, "disagree": 0}, "mean_difference": 0.33, "mean_absolute_difference_as_percent_of_the_mean_size": 6.7, "mean_absolute_difference_in_changes_between_members_as_percent_of_their_mean_size": 4.1}}}, {"quantity": "shift from free O3's O bonded to 2 O, in eV", "methods_and_checks": ["Plane-wave PAW DFT in VASP 6.6.1, as the difference of total energies with and without a core hole, corrected on a surface for the hole's periodic images. Each functional takes the same structure, which r²SCAN+rVV10 in our DFT code relaxed, mostly from a learned potential's proposal. Each element's binding energies are tied to one measured line, so the functionals' agreement on their size shows little, and it's their changes between members that test them. The runs have a frozen core, and on our test molecules r²SCAN's 2p shifts of Al, Si, P and S were on average 6 to 7% larger than all-electron PySCF's, by up to 0.6 eV, and some metals' were off by as large a share or more. A small shift whose initial- and final-state parts nearly cancel can be off by a larger one. A member with unlike atoms of an element gives the sort that its note names. Unless the quantity names an element, that atom can be of another element from one member to the next, as the one that binds comes first. Outside metals each face has its own zero, its vacuum level, so a change of binding energy between faces includes that of their potentials, and spectra wouldn't show it as it stands. Members can differ in their site and coverage, and their own records have the known errors."], "members": [{"member": "Ru(0001), with a quarter layer of O in hcp hollows (2×2)", "note": "1s of O in O3, bonded to 2 O; counted from free O3's O bonded to 2 O", "r²SCAN": -9.86, "RPBE": -9.77, "PBEsol": -9.56}, {"member": "Ir(111), with a quarter layer of O in fcc hollows (2×2)", "note": "1s of O in O3, bonded to 2 O; counted from free O3's O bonded to 2 O", "r²SCAN": -8.97, "RPBE": -8.91, "PBEsol": -8.71}], "agreement": {"margin": 0.1, "all methods": {"on_each_member's_sign": {"agree": 2, "disagree": 0}, "on_each_pair's_order": {"agree": 1, "disagree": 0}}, "RPBE against r²SCAN": {"on_each_member's_sign": {"agree": 2, "disagree": 0}, "on_each_pair's_order": {"agree": 1, "disagree": 0}, "mean_difference": 0.075, "mean_absolute_difference_as_percent_of_the_mean_size": 0.8, "mean_absolute_difference_in_changes_between_members_as_percent_of_their_mean_size": 3.4}, "PBEsol against r²SCAN": {"on_each_member's_sign": {"agree": 2, "disagree": 0}, "on_each_pair's_order": {"agree": 1, "disagree": 0}, "mean_difference": 0.28, "mean_absolute_difference_as_percent_of_the_mean_size": 3.0, "mean_absolute_difference_in_changes_between_members_as_percent_of_their_mean_size": 4.5}}}, {"quantity": "shift from the substrate's own line, of a surface atom that the species has changed, in eV", "methods_and_checks": ["Plane-wave PAW DFT in VASP 6.6.1, as the difference of total energies with and without a core hole, corrected on a surface for the hole's periodic images. Each functional takes the same structure, which r²SCAN+rVV10 in our DFT code relaxed, mostly from a learned potential's proposal. Each element's binding energies are tied to one measured line, so the functionals' agreement on their size shows little, and it's their changes between members that test them. The runs have a frozen core, and on our test molecules r²SCAN's 2p shifts of Al, Si, P and S were on average 6 to 7% larger than all-electron PySCF's, by up to 0.6 eV, and some metals' were off by as large a share or more. A small shift whose initial- and final-state parts nearly cancel can be off by a larger one. A member with unlike atoms of an element gives the sort that its note names. Unless the quantity names an element, that atom can be of another element from one member to the next, as the one that binds comes first. Outside metals each face has its own zero, its vacuum level, so a change of binding energy between faces includes that of their potentials, and spectra wouldn't show it as it stands. Members can differ in their site and coverage, and their own records have the known errors."], "members": [{"member": "Ru(0001), with a quarter layer of O in hcp hollows (2×2)", "note": "3d5/2 of surface Ru bonded to 9 Ru, and to O of the species", "r²SCAN": -0.07, "RPBE": -0.06, "PBEsol": -0.04}, {"member": "Ir(111), with a quarter layer of O in fcc hollows (2×2)", "note": "4f7/2 of surface Ir bonded to 9 Ir, and to O of the species", "r²SCAN": -0.03, "RPBE": -0.03, "PBEsol": -0.01}], "agreement": {"margin": 0.1, "all methods": {"on_each_member's_sign": {"agree": 0, "disagree": 0, "too_close_to_tell": 2}, "on_each_pair's_order": {"agree": 0, "disagree": 0, "too_close_to_tell": 1}}, "RPBE against r²SCAN": {"on_each_member's_sign": {"agree": 0, "disagree": 0, "too_close_to_tell": 2}, "on_each_pair's_order": {"agree": 0, "disagree": 0, "too_close_to_tell": 1}, "mean_difference": 0.005, "mean_absolute_difference_as_percent_of_the_mean_size": null, "mean_absolute_difference_in_changes_between_members_as_percent_of_their_mean_size": null}, "PBEsol against r²SCAN": {"on_each_member's_sign": {"agree": 0, "disagree": 0, "too_close_to_tell": 2}, "on_each_pair's_order": {"agree": 0, "disagree": 0, "too_close_to_tell": 1}, "mean_difference": 0.025, "mean_absolute_difference_as_percent_of_the_mean_size": null, "mean_absolute_difference_in_changes_between_members_as_percent_of_their_mean_size": null}}}]}